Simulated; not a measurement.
{"title": "Selective deposition: binding and first reactions of TiCl₄ [titanium tetrachloride] on amorphous HfO₂ with 6.7 OH per nm²", "notation": "A star marks what is bound to the surface.", "series": [{"series": "Selective deposition: TiCl₄ [titanium tetrachloride] on each surface", "what_changes": "the surface"}, {"series": "Selective deposition: each precursor on amorphous HfO₂ with 6.7 OH per nm²", "what_changes": "the precursor"}], "method": {"slab": "The slab was cut from a glass that the learned potential PET-MAD-S 1.6 quenched from the melt, and that r²SCAN+rVV10 relaxed to zero stress. Its lower part is held, and carries three split water molecules. That potential placed the water, and annealed the slab, and r²SCAN+rVV10 then chose among several forms. For this record DFT relaxed all but the 49 held atoms of the slab's 105 (Hf₂₈H₁₄O₆₃), in a periodic cell of 11.05 by 10.82 Å at 92° (1.19 nm²) that is 30 Å high.", "dft": "Plane-wave PAW DFT, with a cutoff of 540 eV (around which the plane waves fade out), the Γ point alone, Gaussian smearing of 0.01 eV and a dipole correction. Each gas is one molecule in a box, at the same cutoff. Structures were converged on r²SCAN+rVV10's own forces, to 0.03 eV/Å unless a doubt says otherwise, by our optimiser, in which a learned potential only chooses the next point. Each energy is then a single point with a search for lower electronic states, magnetic ones included. The values in HSE06-D3(BJ), optB88-vdW, rev-vdW-DF2 and ωB97M-V are such single points on r²SCAN+rVV10's structures, and not those methods' own minima or saddles.", "search_for_poses": "Poses of the whole molecule were proposed by the learned potential PET-MAD-S 1.6.0 and another learned potential, from 208 starts and by brief heating. DFT relaxed 7 of the lowest. The bound state is the lowest that stayed whole, of those and of the reactions' own starts, and a lower one may exist.", "search_for_reactions": "The sorts of reaction were chosen by rule, from the molecule's groups and the face's sites. Each was searched with the potential PET-MAD (PET-MAD-S 1.6, learned from r²SCAN without spin), with D3(BJ) added, from many docked starts at a few sites of each kind and from the lowest poses, by climbing from half-made bonds and by driving them. A second search with a learned potential proposed further paths. DFT followed the likeliest paths of the likeliest sorts, going by their tops and by how firmly their products are held. A product is its own path's, and a lower one may lie at another site. A saddle has a negative curvature in DFT, and was followed down on both sides. No barrier was searched for between the gas, the bound state and a path's own start, unless its outcome or doubts say so. A lower path, or another reaction altogether, may exist.", "warnings": "The optimiser's points go through the program's interface for dynamics, which can warn of a trajectory's energy whenever the search jumps to an unrelated structure. A real change of electronic state at a given structure shows against its single point, and is then listed as a doubt.", "states": "All of these are r²SCAN+rVV10's, unless a key names another method. An atom's number is its place in the cell, and a bonded neighbour is any atom within about 1.3 times the sum of the covalent radii, which at a saddle can be a mere contact. Energies count from the surface before the step, with any arriving gas far away. An imaginary wavenumber is from DFT's curvature along a direction that the optimiser's model gave, so its size is a lower limit. A slab's gap and edges are those of the whole thin slab at its k-points, surface states and underside included, so they aren't the material's own. Where a molecule has no bound empty level, its LUMO is a state of its box. The dipole is the whole cell's, and is positive where its positive end is on top. Lists of vibrations hold the other atoms still, and so can give a smaller imaginary one. Positions are those of the molecule and the atoms that hold it, with the vacuum along +z."}, "known_errors": ["This method's transition states missed our check against measurements: r²SCAN+rVV10 put 18 of 19, mostly of small molecules on silicon and metals, lower against the gas than experiments do, and was off by 0.38 eV on average (76% of their mean size, or 3.7 decades in a rate at 250 °C), and rev-vdW-DF2 by 0.30 eV (59%). A second check judged r²SCAN+rVV10's mean errors by pass marks that we fixed beforehand. Its measurements are mostly of small molecules, and its desorptions mostly of weakly bound ones, near 200 K. The 55 free-energy barriers to desorption from metals were 22% off, mostly too high, which passes, but is no better than guessing one value for all (rev-vdW-DF2 was 30% off, mostly too low, and misses). Without Au and Ag r²SCAN+rVV10's error is 32%, which would miss. The 31 on bare oxides and graphite were 18% off, which passes (rev-vdW-DF2 was 29% off, and misses). The 20 prefactors of desorption were 1.5 decades off, mostly too high, which only just passes, but is no better than guessing one value for all. The 16 free-energy barriers to a first reaction on metals were 26% off, mostly too low, which misses (rev-vdW-DF2 was 26% off, mostly too low, and misses). The 14 free-energy barriers to a layer's decomposition on metals were 51% off, mostly too high, which misses, and is no better than guessing one value for all (rev-vdW-DF2 was 50% off, and misses). The worst was four times too high, in a perfect layer that left its fragments no free site, and 3 more layers gave no value. The 10 chances that a precursor reacts at a collision were 4.2 decades off, too high in 8, which misses, and is no better than guessing one value for all (rev-vdW-DF2 was 4.0 decades off, too high in 8, and misses). About half of those references are our estimates from the dose that saturates a face, whereas the calculation is for its best site. The 12 chances that H₂ or CH₄ reacts at a collision with a metal were 1.6 decades off, too high in 12, which passes (rev-vdW-DF2 was 1.0 decades off, too high in 10, and passes). The 43 full layers' densities were 27% off, which misses. On metals the outcome was right for 42 of 43 molecules that react on heating, and 18 of 27 that leave whole, which misses. Another 5 of its slowest cases hadn't ended. No rate was checked for a precursor of Mo, Ru or Hf, on a native oxide, or for any precursor on a layer.", "In r²SCAN+rVV10, 39 bound states moved by 0.02 eV on average (1% of the binding), and by 0.2 eV at most. The tops of 34 fastest reactions moved by 0.11 eV (11% of the barrier): four were lower by 0.1 to 0.5 eV, and three were higher, the worst by 0.8 and 1.2 eV. Once a slower reaction's top fell by 0.5 eV, which made it the fastest. Both searches share their potentials and their rules for sites, so they can miss the same path.", "Outside the rates, energies are electronic ones, extrapolated to no smearing, with no zero-point, thermal or entropy terms and no spin–orbit coupling. They hold for this slab and coverage, and the slab's size wasn't varied for this case.", "The face is one ideal slab, without steps, defects or impurities other than any that its description names, and it carries one such molecule in each cell.", "These are calculated steps on ideal slabs, and no forecast of whether or where a film grows, even where the methods agree. A rule that we built on such steps called 22 of 50 published cases of selective deposition rightly (44%), where always saying “no selectivity” gets 25."], "doubts": ["This is one patch of 1.2 nm² of one glass, whose sites differ from each other and from other patches'.", "Some of these results are doubtful; see the notes after them."], "binding": {"value": {"quantity": "adsorption energy, which is negative where it binds. With its sign turned it's the barrier to desorption, if none lies in the way of adsorption", "eV": {"r²SCAN+rVV10": -2.24, "HSE06-D3(BJ)": -2.45, "optB88-vdW": -1.94, "rev-vdW-DF2": -1.76, "ωB97M-V": -2.33}, "agreement": "The slab's 5 methods with dispersion agree on the sign, and span 0.69 eV, or 31% of r²SCAN+rVV10's value."}, "relaxed_poses_above_the_lowest_in_r²SCAN+rVV10_eV": "0.00, 0.01, 0.09, 0.12, 0.32 (it reacted), 0.56, 0.60. These are the relaxations' own energies, before any search for a lower magnetic state.", "held_by": "2 bonds between its Ti and the face's O, 2 bonds between its Cl and the face's Hf and 3 hydrogen bonds between its Cl and the face's H", "shortest_distances_Å": {"its Ti to the face's O": 1.73, "its Cl to the face's Hf": 2.61, "its Cl to the face's H": 2.01}, "its_most_stretched_bond": "Ti–Cl, by 23%", "states": {"the surface alone": {"bonded_neighbours_Å": {"Hf73": "O59 1.95, O63 2.05, O76 2.08, O77 2.09, O66 2.20, O67 2.23", "O100": "H101 0.97, Hf71 2.00"}, "bader_charges_e": {"Hf73": 2.67, "O100": -1.28}, "gap_eV": {"r²SCAN+rVV10": 4.29, "HSE06-D3(BJ)": 5.31}, "band_edges_from_the_vacuum_eV": {"r²SCAN+rVV10": {"highest_filled": -5.69, "lowest_empty": -1.4}, "HSE06-D3(BJ)": {"highest_filled": -6.39, "lowest_empty": -1.07}}, "dipole_e_Å": 0.45}, "the free molecule": {"bonded_neighbours_Å": {"Ti106": "Cl110 2.17, Cl108 2.17, Cl107 2.17, Cl109 2.17", "Cl107": "Ti106 2.17"}, "bader_charges_e": {"Ti106": 2.03, "Cl107": -0.51}, "homo_lumo_gap_eV": {"r²SCAN+rVV10": 4.07, "HSE06-D3(BJ)": 5.11}}, "the bound molecule": {"bonded_neighbours_Å": {"Hf73": "O59 2.00, O63 2.07, O76 2.07, O66 2.14, O77 2.24, O67 2.26, Cl107 2.61", "O100": "Ti106 1.73, Hf71 2.10", "Ti106": "O100 1.73, O77 2.12, Cl109 2.24, Cl110 2.38, Cl107 2.43, Cl108 2.68", "Cl107": "Ti106 2.43, Hf73 2.61"}, "bader_charges_e": {"Hf73": 2.68, "O100": -1.11, "Ti106": 2.18, "Cl107": -0.65, "sum over the atoms from the gas": -0.39}, "gap_eV": {"r²SCAN+rVV10": 2.38, "HSE06-D3(BJ)": 3.63}, "dipole_e_Å": -0.28}}, "vibrations": {"method": "r²SCAN+rVV10, harmonic, with imaginary wavenumbers written as negative", "moving_atoms": "H4Cl4O3Ti", "zero_point_energy_less_the_reactants_eV": 0.07, "wavenumbers_per_cm": [3812, 3723, 3387, 3300, 1646, 929, 822, 807, 713, 704, 584, 504, 451, 417, 395, 381, 367, 348, 336, 317, 269, 257, 249, 243, 222, 198, 189, 176, 160, 144, 119, 115, 98, 78, 65, 53]}, "positions_Å": "O59 6.67 10.44 13.54; O63 8.53 12.52 14.25; O66 6.30 12.60 15.29; O67 7.95 8.73 14.84; Hf71 7.46 6.72 15.36; Hf73 7.64 10.93 15.22; Hf74 4.62 12.12 16.29; O76 9.66 10.49 15.26; O77 5.84 10.11 16.29; O100 6.78 7.71 17.09; Ti106 6.38 9.09 18.06; Cl107 8.22 10.64 17.75; Cl108 5.23 11.40 18.76; Cl109 7.32 8.53 20.02; Cl110 4.24 8.42 18.84"}, "reactions": [{"sort": "exchange of its Cl with the face's O–H", "equation": "O–H* + TiCl₄ → O–TiCl₃* + HCl", "reacting_bonds": {"where_the_path's_search_began": "at an OH bonded to one Hf, with that group's own hydrogen", "bonds_to_form": ["H104–Cl107", "Ti106–O103"], "bonds_to_break": ["O103–H104"], "bonds_free_to_break_or_stay": ["Ti106–Cl107"]}, "outcome": "One saddle was found on the path.", "values": [{"quantity": "barrier, from the bound molecule to the highest saddle", "eV": {"r²SCAN+rVV10": 0.89, "HSE06-D3(BJ)": 0.9, "optB88-vdW": 0.78, "rev-vdW-DF2": 0.75, "ωB97M-V": 0.99}, "agreement": "The slab's 5 methods with dispersion span 0.24 eV, or 27% of r²SCAN+rVV10's value."}, {"quantity": "energy of the highest saddle, from the reactants apart", "eV": {"r²SCAN+rVV10": -1.36, "HSE06-D3(BJ)": -1.55, "optB88-vdW": -1.16, "rev-vdW-DF2": -1.0, "ωB97M-V": -1.34}, "agreement": "The slab's 5 methods with dispersion agree on the sign, and span 0.55 eV, or 40% of r²SCAN+rVV10's value."}, {"quantity": "reaction energy with all the products on the surface, from the reactants apart", "eV": {"r²SCAN+rVV10": -1.71, "HSE06-D3(BJ)": -1.94, "optB88-vdW": -1.55, "rev-vdW-DF2": -1.36, "ωB97M-V": -1.89}, "agreement": "The slab's 5 methods with dispersion agree on the sign, and span 0.58 eV, or 34% of r²SCAN+rVV10's value."}, {"quantity": "reaction energy with the by-product in the gas, from the reactants apart", "eV": {"r²SCAN+rVV10": -1.43, "HSE06-D3(BJ)": -1.65, "optB88-vdW": -1.27, "rev-vdW-DF2": -1.13, "ωB97M-V": -1.66}, "agreement": "The slab's 5 methods with dispersion agree on the sign, and span 0.53 eV, or 37% of r²SCAN+rVV10's value."}, {"quantity": "desorption energy of the by-product, which includes the surface's relaxation afterwards, with no barrier searched for", "eV": {"r²SCAN+rVV10": 0.29, "HSE06-D3(BJ)": 0.29, "optB88-vdW": 0.28, "rev-vdW-DF2": 0.24, "ωB97M-V": 0.24}, "agreement": "The slab's 5 methods with dispersion agree on the sign, and span 0.05 eV, or 17% of r²SCAN+rVV10's value."}], "states": [{"state": "the path's start", "is": "a minimum", "energy_eV": -2.15, "lengths_Å": {"H104–Cl107": 3.43, "Ti106–O103": 2.02, "O103–H104": 0.96, "Ti106–Cl107": 2.3}, "bonded_neighbours_Å": {"O103": "H104 0.96, Ti106 2.02, Hf55 2.15", "H104": "O103 0.96", "Ti106": "O100 1.99, O103 2.02, Cl108 2.24, Cl107 2.30, Cl109 2.30, Cl110 2.50", "Cl107": "Ti106 2.30"}, "bader_charges_e": {"O103": -1.25, "H104": 0.6, "Ti106": 2.21, "Cl107": -0.6, "sum over the atoms from the gas": -0.23}, "gap_eV": {"r²SCAN+rVV10": 1.99, "HSE06-D3(BJ)": 3.17}, "dipole_e_Å": -0.19, "other_bonds_since_the_reactants": "Hf71–Cl110 and O100–Ti106 formed"}, {"state": "the saddle", "is": "a saddle", "energy_eV": -1.36, "lengths_Å": {"H104–Cl107": 1.63, "Ti106–O103": 1.84, "O103–H104": 1.13, "Ti106–Cl107": 3.3}, "angles_deg": {"O103–H104–Cl107": 163, "Ti106–Cl107–H104": 40, "H104–O103–Ti106": 98, "Cl107–Ti106–O103": 56}, "imaginary_wavenumber_per_cm": 111, "bonded_neighbours_Å": {"O103": "H104 1.13, Ti106 1.84, Hf55 2.17", "H104": "O103 1.13, Cl107 1.63", "Ti106": "O103 1.84, O100 1.90, Cl108 2.21, Cl109 2.25, Cl110 2.55", "Cl107": "H104 1.63"}, "bader_charges_e": {"O103": -1.2, "H104": 0.55, "Ti106": 2.2, "Cl107": -0.67}, "gap_eV": {"r²SCAN+rVV10": 2.04, "HSE06-D3(BJ)": 3.23}, "dipole_e_Å": -0.5, "other_bonds_since_the_reactants": "Hf71–Cl110 and O100–Ti106 formed"}, {"state": "the path's end", "is": "a minimum", "energy_eV": -1.71, "lengths_Å": {"H104–Cl107": 1.3, "Ti106–O103": 1.72, "O103–H104": 1.88, "Ti106–Cl107": 4.32}, "bonded_neighbours_Å": {"O103": "Ti106 1.72, Hf55 2.11", "H104": "Cl107 1.30", "Ti106": "O103 1.72, O100 1.97, Cl108 2.24, Cl109 2.26, Cl110 2.53", "Cl107": "H104 1.30"}, "bader_charges_e": {"O103": -1.12, "H104": 0.35, "Ti106": 2.17, "Cl107": -0.38}, "gap_eV": {"r²SCAN+rVV10": 2.55, "HSE06-D3(BJ)": 3.78}, "dipole_e_Å": -0.34, "other_bonds_since_the_reactants": "Hf71–Cl110 and O100–Ti106 formed"}, {"state": "the surface after the step", "is": "a minimum", "lengths_Å": {"Ti106–O103": 1.7}, "bonded_neighbours_Å": {"O103": "Ti106 1.70, Hf55 2.09", "Ti106": "O103 1.70, O100 1.98, Cl108 2.24, Cl109 2.28, Cl110 2.53"}, "bader_charges_e": {"O103": -1.09, "Ti106": 2.16}, "gap_eV": {"r²SCAN+rVV10": 2.65, "HSE06-D3(BJ)": 3.9}, "band_edges_from_the_vacuum_eV": {"r²SCAN+rVV10": {"highest_filled": -6.75, "lowest_empty": -4.1}, "HSE06-D3(BJ)": {"highest_filled": -7.46, "lowest_empty": -3.56}}, "dipole_e_Å": -0.23, "other_bonds_since_the_reactants": "Hf71–Cl110 and O100–Ti106 formed"}, {"state": "the leaving gas", "is": "a molecule of HCl", "lengths_Å": {"H104–Cl107": 1.28}, "bonded_neighbours_Å": {"H104": "Cl107 1.28", "Cl107": "H104 1.28"}, "bader_charges_e": {"H104": 0.29, "Cl107": -0.29}, "homo_lumo_gap_eV": {"r²SCAN+rVV10": 7.77, "HSE06-D3(BJ)": 8.29}}], "vibrations_at_its_top": {"method": "r²SCAN+rVV10, harmonic, with imaginary wavenumbers written as negative", "moving_atoms": "H3Cl4O2Ti", "zero_point_energy_less_the_reactants_eV": -0.06, "wavenumbers_per_cm": [3804, 3201, 1386, 1119, 1027, 864, 832, 670, 621, 588, 481, 438, 414, 396, 373, 303, 233, 217, 203, 171, 161, 139, 130, 107, 97, 80, 73, 67, 27, -102]}, "positions_Å": {"the saddle": "Hf55 4.12 4.74 16.73; Hf71 7.43 6.63 15.38; O100 7.70 6.68 17.59; O103 5.01 5.64 18.49; H104 4.23 5.98 19.23; Ti106 6.23 7.00 18.74; Cl107 3.24 6.91 20.14; Cl108 7.32 6.17 20.47; Cl109 6.09 9.12 19.50; Cl110 5.46 8.00 16.52", "the surface after the step": "Hf55 4.14 4.71 16.76; Hf71 7.44 6.63 15.40; O100 7.58 6.77 17.56; O103 5.05 5.54 18.45; Ti106 5.96 6.96 18.69; Cl108 7.22 6.61 20.51; Cl109 4.50 8.49 19.53; Cl110 5.41 8.04 16.47"}}, {"sort": "scission of its Ti–Cl bond", "equation": "TiCl₄ → TiCl₃* + Cl*", "reacting_bonds": {"where_the_path's_search_began": "with the molecule's Ti brought to an OH bonded to one Hf, and its Cl to a Hf atom bonded to six O, across the bond between those", "bonds_to_form": ["Ti106–O100", "Cl109–Hf71"], "bonds_to_break": ["Ti106–Cl109"], "bonds_free_to_break_or_stay": ["O100–Hf71"]}, "outcome": "One saddle was found on the path.", "doubts": ["Some of these results are doubtful; see the notes after them."], "values": [{"quantity": "barrier, from the bound molecule to the highest later saddle", "eV": {"r²SCAN+rVV10": 0.57, "HSE06-D3(BJ)": 0.57, "optB88-vdW": 0.58, "rev-vdW-DF2": 0.59, "ωB97M-V": 0.54}, "agreement": "The slab's 5 methods with dispersion span 0.05 eV, or 9% of r²SCAN+rVV10's value."}, {"quantity": "energy of the highest later saddle, from the reactants apart", "eV": {"r²SCAN+rVV10": -1.68, "HSE06-D3(BJ)": -1.88, "optB88-vdW": -1.37, "rev-vdW-DF2": -1.17, "ωB97M-V": -1.79}, "agreement": "The slab's 5 methods with dispersion agree on the sign, and span 0.71 eV, or 42% of r²SCAN+rVV10's value."}, {"quantity": "energy of an earlier saddle, which the molecule crosses as it binds, from the reactants apart", "eV": {"r²SCAN+rVV10": -1.4, "HSE06-D3(BJ)": -1.54, "optB88-vdW": -1.2, "rev-vdW-DF2": -1.01, "ωB97M-V": -1.4}, "agreement": "The slab's 5 methods with dispersion agree on the sign, and span 0.53 eV, or 38% of r²SCAN+rVV10's value."}, {"quantity": "reaction energy with all the products on the surface, from the reactants apart", "eV": {"r²SCAN+rVV10": -1.83, "HSE06-D3(BJ)": -2.06, "optB88-vdW": -1.53, "rev-vdW-DF2": -1.33, "ωB97M-V": -1.93}, "agreement": "The slab's 5 methods with dispersion agree on the sign, and span 0.73 eV, or 40% of r²SCAN+rVV10's value."}], "states": [{"state": "the saddle", "is": "a saddle", "energy_eV": -1.68, "lengths_Å": {"Ti106–O100": 1.69, "Cl109–Hf71": 2.67, "Ti106–Cl109": 3.15, "O100–Hf71": 2.18}, "angles_deg": {"Cl109–Ti106–O100": 64, "Hf71–O100–Ti106": 130, "Ti106–Cl109–Hf71": 74, "O100–Hf71–Cl109": 72}, "imaginary_wavenumber_per_cm": 79, "bonded_neighbours_Å": {"Hf71": "O80 2.06, O56 2.07, O70 2.11, O100 2.18, O67 2.21, O61 2.24, Cl109 2.67", "O100": "Ti106 1.69, Hf71 2.18", "Ti106": "O100 1.69, O77 2.00, Cl107 2.30, Cl110 2.32, Cl108 2.56", "Cl109": "Hf71 2.67"}, "bader_charges_e": {"Hf71": 2.73, "O100": -1.04, "Ti106": 2.16, "Cl109": -0.72, "sum over the atoms from the gas": -0.5}, "gap_eV": {"r²SCAN+rVV10": 2.12, "HSE06-D3(BJ)": 3.34}, "dipole_e_Å": -0.11, "other_bonds_since_the_reactants": "Hf73–Cl107, Hf74–Cl108, O77–Ti106 and H101–O103 formed, and O100–H101 parted"}, {"state": "the path's end", "is": "a minimum", "energy_eV": -1.83, "lengths_Å": {"Ti106–O100": 1.69, "Cl109–Hf71": 2.63, "Ti106–Cl109": 4.12, "O100–Hf71": 2.14}, "bonded_neighbours_Å": {"Hf71": "O80 2.05, O70 2.09, O56 2.12, O100 2.14, O61 2.22, O67 2.23, Cl109 2.63", "O100": "Ti106 1.69, Hf71 2.14", "Ti106": "O100 1.69, O77 1.97, Cl107 2.26, Cl110 2.31, Cl108 2.52", "Cl109": "Hf71 2.63"}, "bader_charges_e": {"Hf71": 2.73, "O100": -1.05, "Ti106": 2.16, "Cl109": -0.72, "sum over the atoms from the gas": -0.49}, "gap_eV": {"r²SCAN+rVV10": 2.18, "HSE06-D3(BJ)": 3.39}, "dipole_e_Å": -0.14, "other_bonds_since_the_reactants": "Hf73–Cl107, Hf74–Cl108, O77–Ti106 and H101–O103 formed, and O100–H101 parted"}], "notes_on_the_results": {"doubts": ["Its path starts from a form in which a proton has moved. The one way there that DFT traced has a saddle above the rest of its path, at about -1.40 eV in r²SCAN+rVV10. The bound molecule lies behind that too, so it counts in the rate from the gas, but not in the barrier from there. Another way might be lower.", "By the path's start, Hf74–Cl108 and O77–Ti106 formed, and O100–H101 and Ti106–Cl108 parted too. The energies include that."]}}], "rates": {"about": "Rates are by transition-state theory, from each named method's energies on r²SCAN+rVV10's structures, with a value for each temperature. The spread is the range of the methods' logarithms. rev-vdW-DF2 and optB88-vdW are close kin, so their agreement shows little. Gases are ideal, with their translation, rigid rotation, symmetry number and spin. Calculated vibrations are r²SCAN+rVV10's harmonic ones, of the whole molecule and of the surface's light atoms that it engages. A small imaginary one counts as real, and any under 50 cm⁻¹ is raised to that. Every site is taken to cover 0.2 nm², to match the calculated one, to ignore its neighbours and to trap each molecule that strikes it while it's empty. Desorption follows from that by detailed balance. Where an earlier saddle lies between the gas and the bound molecule, desorption has to cross that too. “At once” marks a constant over kT/h, about 10¹³ s⁻¹, where this theory fails and no spread is given. A reaction's rate is how fast an unreacted site is converted for good, if that were its only reaction. A product can fall back until its by-product leaves, or until a further step uses it up, which is assumed to take a second. Only the time that a site spends unreacted is counted, so a rate can exceed that step's. The rate includes the wait for a molecule, so it can't exceed the collisions, and methods that all reach that limit may still differ on the barrier. Tunnelling, other conformers and a weakly bound molecule's free gliding are left out, so the spread isn't the whole error. These are single steps on an ideal face, and not rates of growth.", "celsius": [150, 250, 350, 450], "gas_pressure_Pa": 10, "log10_collisions_with_a_site_per_second": [4.3, 4.2, 4.2, 4.2], "the_whole_molecule": {"vibrations": "calculated", "entropy_of_adsorption_J_per_mol_K_at_250_C_and_1_bar": -197, "desorption": {"log10_prefactor_per_second_at_250_C": 18.3, "arrhenius_activation_energy_eV_at_250_C": {"r²SCAN+rVV10": 2.12, "rev-vdW-DF2": 1.63, "optB88-vdW": 1.82, "HSE06-D3(BJ)": 2.32, "ωB97M-V": 2.21}, "log10_rate_constant_per_second": {"r²SCAN+rVV10": [-6.9, -2.1, 1.2, 3.5], "rev-vdW-DF2": [-1.1, 2.6, 5.1, 6.9], "optB88-vdW": [-3.3, 0.8, 3.6, 5.6], "HSE06-D3(BJ)": [-9.4, -4.1, -0.5, 2.1], "ωB97M-V": [-8.0, -2.9, 0.5, 2.9], "spread": [8.3, 6.7, 5.6, 4.8]}}, "log10_share_of_sites_taken_if_it_did_not_react": {"r²SCAN+rVV10": [0.0, 0.0, 0.0, -0.1], "rev-vdW-DF2": [0.0, 0.0, -1.0, -2.7], "optB88-vdW": [0.0, 0.0, -0.1, -1.5], "HSE06-D3(BJ)": [0.0, 0.0, 0.0, 0.0], "ωB97M-V": [0.0, 0.0, 0.0, 0.0], "spread": [0.0, 0.0, 1.0, 2.7]}}, "reactions": [{"equation": "O–H* + TiCl₄ → O–TiCl₃* + HCl", "vibrations": "calculated", "over_its_transition_state_from_the_bound_molecule": {"log10_prefactor_per_second_at_250_C": 12.8, "arrhenius_activation_energy_eV_at_250_C": {"r²SCAN+rVV10": 0.75, "rev-vdW-DF2": 0.62, "optB88-vdW": 0.65, "HSE06-D3(BJ)": 0.76, "ωB97M-V": 0.85}, "log10_rate_constant_per_second": {"r²SCAN+rVV10": [3.9, 5.6, 6.8, 7.6], "rev-vdW-DF2": [5.5, 6.9, 7.8, 8.5], "optB88-vdW": [5.1, 6.6, 7.6, 8.3], "HSE06-D3(BJ)": [3.7, 5.5, 6.7, 7.5], "ωB97M-V": [2.7, 4.6, 5.9, 6.9], "spread": [2.8, 2.3, 1.9, 1.6]}}, "log10_reverse_rate_constant_per_second": {"r²SCAN+rVV10": [7.5, 8.2, 8.6, 9.0], "rev-vdW-DF2": [7.4, 8.1, 8.6, 8.9], "optB88-vdW": [7.1, 7.8, 8.4, 8.7], "HSE06-D3(BJ)": [7.1, 7.9, 8.4, 8.7], "ωB97M-V": [5.2, 6.3, 7.1, 7.6], "spread": [2.3, 1.9, 1.5, 1.4]}, "desorption_of_its_by_product": {"log10_prefactor_per_second_at_250_C": 14.6, "arrhenius_activation_energy_eV_at_250_C": {"r²SCAN+rVV10": 0.2, "optB88-vdW": 0.2, "HSE06-D3(BJ)": 0.21}, "log10_rate_constant_per_second": {"r²SCAN+rVV10": [12.1, 12.6, 12.9, 13.1], "rev-vdW-DF2": [12.7, "at once", "at once", "at once"], "optB88-vdW": [12.2, 12.6, 12.9, 13.1], "HSE06-D3(BJ)": [12.1, 12.6, 12.9, 13.1], "ωB97M-V": [12.7, "at once", "at once", "at once"], "spread": [0.6, null, null, null]}}, "log10_chance_that_a_colliding_molecule_reacts_before_it_leaves": {"r²SCAN+rVV10": [0.0, 0.0, 0.0, 0.0], "rev-vdW-DF2": [0.0, 0.0, 0.0, 0.0], "optB88-vdW": [0.0, 0.0, 0.0, 0.0], "HSE06-D3(BJ)": [0.0, 0.0, 0.0, 0.0], "ωB97M-V": [0.0, 0.0, 0.0, 0.0], "spread": [0.0, 0.0, 0.0, 0.0]}, "log10_rate_per_site_per_second_if_it_were_the_only_reaction": {"r²SCAN+rVV10": [3.7, 4.2, 4.2, 4.2], "rev-vdW-DF2": [4.2, 4.2, 4.2, 4.1], "optB88-vdW": [4.2, 4.2, 4.2, 4.2], "HSE06-D3(BJ)": [3.6, 4.2, 4.2, 4.2], "ωB97M-V": [2.6, 4.1, 4.2, 4.2], "spread": [1.6, 0.1, 0.0, 0.1]}}, {"equation": "TiCl₄ → TiCl₃* + Cl*", "note": "By r²SCAN+rVV10 at 150 °C its product mostly falls back, so its rate rests on the assumed further step, and would be higher if that is quicker.", "vibrations": "calculated", "over_its_transition_state_from_the_bound_molecule": {"log10_prefactor_per_second_at_250_C": 11.9, "log10_rate_constant_per_second": {"r²SCAN+rVV10": [5.2, 6.5, 7.4, 8.0], "rev-vdW-DF2": [4.9, 6.3, 7.2, 7.8], "optB88-vdW": [5.1, 6.4, 7.3, 7.9], "HSE06-D3(BJ)": [5.1, 6.5, 7.3, 8.0], "ωB97M-V": [5.5, 6.7, 7.6, 8.2], "spread": [0.6, 0.4, 0.4, 0.4]}}, "log10_rate_per_site_per_second_if_it_were_the_only_reaction": {"r²SCAN+rVV10": [-4.8, -3.9, -3.3, -2.9], "rev-vdW-DF2": [-5.0, -4.1, -4.4, -5.7], "optB88-vdW": [-4.8, -3.9, -3.4, -4.3], "HSE06-D3(BJ)": [-4.6, -3.7, -3.1, -2.7], "ωB97M-V": [-4.7, -3.8, -3.2, -2.8], "spread": [0.4, 0.4, 1.3, 3.0]}}]}, "notes_on_the_results": {"doubts": ["One of the face's protons moved to, or well towards, another atom under the bound molecule. The binding includes that, and no barrier to it was searched for.", "The bound molecule has a bond far longer than in the gas (Ti–Cl, by 23%), so it's only loosely called whole."]}, "run_times": ["placing of the adsorbate's starts, by geometry alone: 2 s on 4 vCPUs (Intel Xeon).", "relaxations with a learned potential, and not DFT, 2 runs (110 atoms): 3 to 25 s each on one shared H100.", "anneals by molecular dynamics, and relaxations with a learned potential, and not DFT, 3 runs (108 to 110 atoms): 21 to 72 s each on one shared H100.", "search for poses with the learned potential PET-MAD-S 1.6.0 and D3 (110 atoms): 860 s on 16 vCPUs (Intel Xeon).", "r²SCAN+rVV10 relaxation, with the learned potential PET-MAD choosing the steps, 13 runs (105 to 110 atoms): 42 to 214 s each on 16 vCPUs (AMD EPYC, Intel Xeon).", "r²SCAN+rVV10 single point, with a search for lower electronic states, 14 runs (105 to 110 atoms): 71 to 407 s each on 16 vCPUs (AMD EPYC, Intel Xeon).", "r²SCAN+rVV10 relaxation of a molecule in the DFT code, with the learned potential PET-MAD choosing the steps, 2 runs (2 to 5 atoms): 17 to 18 s each on 8 vCPUs (AMD EPYC).", "r²SCAN+rVV10 single point of a molecule in the DFT code, with a search for lower electronic states, 2 runs (2 to 5 atoms): 14 to 29 s each on 8 vCPUs (AMD EPYC).", "search for the step's paths with the learned potential PET-MAD and D3(BJ), 2 runs (110 atoms): 2,522 to 3,296 s each on 32 vCPUs (AMD EPYC).", "first guesses at the step's saddles with the learned potential PET-MAD and D3(BJ), 2 runs (110 atoms): 297 to 370 s each on 16 vCPUs (AMD EPYC, Intel Xeon).", "searches for saddles and their ends with a learned potential, and not DFT, 6 runs (110 atoms): 30 to 399 s each on one shared H100.", "turning groups about their bonds, with no energies, 2 runs: 2 s each on 4 vCPUs (AMD EPYC).", "checks of the proposed structures with the learned potential PET-MAD and D3(BJ), 2 runs (110 atoms): 218 to 399 s each on 8 vCPUs (AMD EPYC).", "r²SCAN+rVV10 search for saddles and their ends in the DFT code, with the learned potential PET-MAD choosing the steps, 2 runs (110 atoms): 646 to 814 s each on 32 vCPUs (AMD EPYC).", "rev-vdW-DF2 single point of a molecule in the DFT code, with a search for lower electronic states, 2 runs (2 to 5 atoms): 12 to 19 s each on 8 vCPUs (AMD EPYC).", "optB88-vdW single point of a molecule in the DFT code, with a search for lower electronic states, 2 runs (2 to 5 atoms): 14 to 17 s each on 8 vCPUs (AMD EPYC).", "HSE06-D3(BJ) single point of a molecule in the DFT code, with a search for lower electronic states, 2 runs (2 to 5 atoms): 14 to 22 s each on 8 vCPUs (AMD EPYC).", "ωB97M-V single point of a molecule in the DFT code, with a search for lower electronic states, 2 runs (2 to 5 atoms): 36 to 50 s each on 8 vCPUs (AMD EPYC).", "rev-vdW-DF2 single point, with a search for lower electronic states, 3 runs (105 to 110 atoms): 46 to 212 s each on 16 vCPUs (AMD EPYC, Intel Xeon).", "optB88-vdW single point, with a search for lower electronic states, 3 runs (105 to 110 atoms): 49 to 244 s each on 16 vCPUs (AMD EPYC, Intel Xeon).", "HSE06-D3(BJ) single point, with a search for lower electronic states (105 atoms): 17 s on one H200.", "ωB97M-V single point, with a search for lower electronic states (105 atoms): 45 s on one H100.", "rev-vdW-DF2 single points on 3 structures in the DFT code, with a search for lower electronic states (110 atoms): 160 s on 16 vCPUs (AMD EPYC).", "optB88-vdW single points on 3 structures in the DFT code, with a search for lower electronic states (110 atoms): 160 s on 16 vCPUs (AMD EPYC).", "HSE06-D3(BJ) single points on 3 structures in the DFT code, with a search for lower electronic states (110 atoms): 4,752 s on 16 vCPUs (Intel Xeon).", "ωB97M-V single points on 3 structures in the DFT code, with a search for lower electronic states (110 atoms): 6,075 s on 16 vCPUs (Intel Xeon).", "rev-vdW-DF2 single points on 4 structures in the DFT code, with a search for lower electronic states (110 atoms): 207 s on 16 vCPUs (AMD EPYC).", "optB88-vdW single points on 4 structures in the DFT code, with a search for lower electronic states (110 atoms): 221 s on 16 vCPUs (AMD EPYC).", "HSE06-D3(BJ) single points on 4 structures in the DFT code, with a search for lower electronic states (110 atoms): 79 s on one H100.", "ωB97M-V single points on 4 structures in the DFT code, with a search for lower electronic states (110 atoms): 173 s on one H100.", "r²SCAN+rVV10 force constants by finite differences in the DFT code, 17 runs (105 to 110 atoms): 247 to 1,673 s each on 16 vCPUs (AMD EPYC, Intel Xeon).", "r²SCAN+rVV10 force constants by finite differences in the DFT code, 2 runs (2 to 5 atoms): 97 to 100 s each on 8 vCPUs (AMD EPYC, Intel Xeon).", "HSE06-D3(BJ) single point, with a search for lower electronic states, 2 runs (110 atoms): 858 to 1,497 s each on 16 vCPUs (Intel Xeon).", "ωB97M-V single point, with a search for lower electronic states, 2 runs (110 atoms): 2,720 to 2,772 s each on 16 vCPUs (Intel Xeon).", "r²SCAN+rVV10 search for saddles and their ends in the DFT code, with the learned potential PET-MAD choosing the steps, 2 runs (110 atoms): 554 to 2,469 s each on 16 vCPUs (AMD EPYC)."]}